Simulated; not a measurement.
{"formula": "La3Si2O8Cl", "space_group": "C2/c", "property": "a calculation that gave no result", "of": {"calculation": "a search for hops in a learned potential", "settings": {"ion": "La", "by": "interstitial"}}, "method": {"name": "a search for hops in a learned potential, for the crystal as relaxed in r²SCAN", "program": "UPET 0.3.1, and the DFT code"}, "notes": ["The remaining notes are on the crystal's structure and ground state.", "The gap in r²SCAN is typically 20 to 30% too narrow, by our tests."], "structure": {"cell": {"a": 14.547, "b": 6.53, "c": 8.855, "beta": 98.39}, "sites": [["La", "4e", 0, 0.0676, 0.25], ["La", "8f", 0.1849, 0.3963, 0.67], ["Si", "8f", 0.1583, 0.0557, 0.0265], ["O", "8f", 0.0789, 0.1209, 0.5323], ["O", "8f", 0.145, 0.2354, 0.1467], ["O", "8f", 0.1545, 0.1175, 0.8486], ["O", "8f", 0.2412, 0.4435, 0.4187], ["Cl", "4e", 0, 0.5257, 0.25]], "relaxed_in": "r²SCAN", "starting_structure": "a measured one from the Crystallography Open Database"}, "ground_state": {"method": "r²SCAN", "program": "dft", "energy_above_hull_meV_per_atom": 0, "magnetic_order": "none"}, "notes_on_the_results": {"notes": ["No barrier is given for interstitial La, since parts of the hops' paths, joined where the La rests on the way, seem to cross the crystal in at least one direction at about 2.59 eV in the learned potential's smaller cell, against 3.35 by whole hops, and the search didn't follow that up. So DFT had no sound path to calculate. The search ran in the learned potential PET-MAD, in a supercell of 84 atoms that repeats every 8.9 Å, with the crystal's lattice held. The interstitial and its saddles were then relaxed again in a cell of 252 atoms (15.7 Å), whose energies are given. The potential has no notion of charge. The interstitial is at (0.02, 0.53, 0.47), with 5 O at 2.55 to 2.68 Å and 2 Cl at 2.80 to 2.85 Å. Energies are counted from the interstitial's lowest form. The lowest hops are one of 1.09 Å, with its saddle at 0.21 eV; one of 5.18 Å in the ac plane, at 3.75 eV; one in which 2 atoms move together, by 5.89 and 2.87 Å, at 3.76 eV; one of 4.45 Å in the bc plane, at 3.76 eV; one in which 2 atoms move together, by 4.69 and 3.68 Å, at 3.76 eV. Of 15 candidate hops, 13 were followed to a saddle. The search dropped 1 of the 15 beforehand, for lying over about 5 eV halfway or for sliding to another resting place. As the potential relaxes them, without DFT, the hops that it followed to a saddle cross the crystal along c at 3.75 eV, which is at best an upper limit. That figure doesn't count as a value. Every barrier, place, length and energy here, but the perfect crystal's, comes from structures that the learned potential relaxed and DFT didn't. Fixed settings of the search for hops, unless a run says otherwise: BFGS relaxes the defect's forms to 0.015 eV/Å or for 150 steps, whichever comes first. Each hop is first relaxed halfway along, in up to 5 of the roomiest ways past the atoms in between. Only hops that may bear on a barrier, and a few more, get a band, by one of those ways. Another way gets one only if its middle lies below that band's top, so a lower way can be missed. A band starts with 5 to 9 images between its ends, and has springs of 1 eV/Å² and the improved tangent. FIRE moves it to 0.3 eV/Å or for 25 steps, and then, with its top image climbing and looser limits for the others, to 0.04 eV/Å or for 80 steps. A band that passes a resting place is split there. A top image that hasn't settled is then moved on its own, by BFGS. A hop is given up if its ends relax to other places, if over 0.12 eV/Å is left on its top image, or if an atom jumps over 2.2 Å between images. In a larger cell BFGS relaxes each form and saddle to 0.01 eV/Å or for 110 steps, with a saddle kept from moving along its unstable mode, or along its band if none is found. It counts as lost there if its fastest atom's distance to one of its 4 nearest neighbours changes by over 0.3 Å. Any band still running 120 minutes into the search is stopped, and so is any relaxation at 180 minutes. Fixed settings of the denser bands in PET-MAD: up to 12 hops that still have no saddle, and may decide the easiest path or the barrier that was asked for, get such bands from two starts, and keep the lower. Those have 7 to 35 images between their ends, whatever number the run has set, and springs of 5 eV/Å². FIRE moves them whole for up to 250 steps, and only then do their top images climb, by BFGS. They are given up 220 minutes into the search, and in this potential the search's other two limits on time are 180 minutes longer than usual. Within one search, any second potential only recalculates the energies, with no atom moved, and its figures aren't given here."]}, "run_times": {"this_calculation": ["The learned potential PET-MAD, relaxations and nudged elastic bands for an interstitial's hops, then single points of the smaller cell in PET-OMat (85 atoms, at least 13 paths, minima and saddles relaxed again with 253 atoms): 4.4 h on 16 vCPUs (AMD EPYC)."]}}